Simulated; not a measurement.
{"formula": "Ti2VFe", "space_group": "P4/mmm", "property": "plasma frequency and Fermi velocity", "method": {"name": "r²SCAN", "program": "The DFT code and BoltzTraP2 26.3.1", "known_error": "In our tests on 28 metals, its plasma frequencies missed the measured ones by 13% in the median and were mostly too high, most of all in the magnets Fe and FeSn, at 1.7 and 2.6 times the measured."}, "notes": ["BoltzTraP2 interpolated the bands from 2816 irreducible k-points. The sums over the Fermi surface are at 300 K, without spin–orbit coupling. The plasma frequency is Drude's, unscreened. All electrons are taken to have one mean free path λ, which isn't calculated. Correlations that make electrons heavier are left out.", "These are the figures of the magnetic order that is given, and can change much with that order.", "The remaining notes are on the crystal's structure and ground state.", "r²SCAN puts the magnetic metals Cr, Fe and Co too low in energy beside many of their compounds, so one that has been made can seem unstable, most of all where that element is among its competing phases.", "r²SCAN can give a metal moments that are too large, or that the real one lacks, and can choose the wrong order."], "values": {"plasma_frequency_eV": 2.87, "rms_fermi_velocity_1e5_m_per_s": 2.39, "resistivity_times_mean_free_path_1e-16_ohm_m2": 17.7, "lowest_plasma_frequency_eV": 2.67, "highest_plasma_frequency_eV": 2.97, "resistivity_times_mean_free_path_along_best_axis_1e-16_ohm_m2": 16.4, "resistivity_times_mean_free_path_along_worst_axis_1e-16_ohm_m2": 21.0}, "structure": {"cell": {"a": 3.03, "c": 6.236}, "sites": [["Ti", "2g", 0, 0, 0.2675], ["V", "1c", 0.5, 0.5, 0], ["Fe", "1d", 0.5, 0.5, 0.5]], "relaxed_in": "r²SCAN", "starting_structure": "a calculated one from the Alexandria database"}, "ground_state": {"method": "r²SCAN", "program": "dft", "energy_above_hull_meV_per_atom": 18, "magnetic_order": "antiferromagnetic"}, "notes_on_the_results": {"notes": ["The plasma frequency is 2.97 eV in the ab plane and 2.67 along c, with a root mean square of 2.87. On their own k-mesh, these sums have 0.79 states per eV and atom at the Fermi level.", "The resistivity times λ is 16.4 × 10⁻¹⁶ Ω m² in the ab plane and 21.0 along c, with a harmonic mean of 17.7."]}, "run_times": {"this_property": ["r²SCAN single point with band energies, 13 runs (8 atoms, 768 k-points, spin-polarised): from 19 s (bands at 75 k-points) to 32 s (bands at 543 k-points) on 16 vCPUs, summing to 5.6 min.", "BoltzTraP2, band interpolation and Boltzmann transport, 5 runs (8 atoms, 14 bands): from 6 s (168 irreducible k-points) to 60 s (2,816 irreducible k-points) on 4 vCPUs (Intel Xeon), summing to 92 s.", "Together these used 96 vCPU-minutes."]}}